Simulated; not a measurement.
{"formula": "Ba2Ag2TeSF2", "space_group": "P4mm", "property": "large polarons", "method": {"name": "r²SCAN, by Fröhlich's model and Feynman's solution of it, from the band masses, the Born charges and the vibrations at Γ", "program": "dft", "known_error": "In our tests on six simple semiconductors and halides, the electrons' coupling lay within 20% of the value that follows from measurements in five (listed by Devreese, arXiv:cond-mat/0004497) and was half of it in CuCl (whose measured phonon we took from memory), and holes, edges of d or f bands and compounds of Pb, Bi or Po weren't tested."}, "notes": ["Spin–orbit coupling is left out. Where an edge is made of the levels of Te, other than s levels, it can change that carrier's mass severalfold, and the other values change with the mass.", "Masses are in electron masses, at the polar phonons' energy from each band edge, and α is the Fröhlich coupling. The model leaves out short-range forces, which can trap a carrier whatever its α.", "The remaining notes are on the crystal's structure and ground state.", "r²SCAN puts Cu's and Ag's filled d levels too high, so such a compound's gap is typically 0.6 to 1.1 eV too narrow, and can close.", "With spin–orbit coupling a gap in r²SCAN is usually too narrow, so it needn't be nearer the real one than the gap without."], "values": {"electron_frohlich_coupling": 1.78, "electron_polaron_binding_meV": 48, "electron_polaron_mass_m_e": 0.51, "hole_frohlich_coupling": 3.37, "hole_polaron_binding_meV": 96, "hole_polaron_mass_m_e": null, "mean_longitudinal_polar_phonon_meV": 26}, "structure": {"cell": {"a": 4.389, "c": 9.609}, "sites": [["Ag", "2c", 0.5, 0, 0], ["Ba", "1a", 0, 0, 0.3124], ["Ba", "1b", 0.5, 0.5, 0.6223], ["Te", "1a", 0, 0, 0.8064], ["S", "1b", 0.5, 0.5, 0.1673], ["F", "2c", 0.5, 0, 0.4706]], "relaxed_in": "r²SCAN", "starting_structure": "a calculated one from the Open Quantum Materials Database"}, "ground_state": {"method": "r²SCAN", "program": "dft", "energy_above_hull_meV_per_atom": 12, "magnetic_order": "none"}, "notes_on_the_results": {"notes": ["ε∞ is 5.18 and ε₀ is 15.0, and 1/ε∞ − 1/ε₀, as a mean over directions, is 0.127. The longitudinal polar modes that screen most lie between 15 and 39 meV.", "Electrons, at Γ: the conductivity mass is 0.37, and α uses ⟨√m⟩² = 0.36. Summed over the polar modes, α is 1.78, and with a mean phonon of 26 meV the length √(ħ/2mω) is 20.0 Å. The polaron is bound by 48.2 meV, and its mass is 0.51.", "Holes, at Γ: the conductivity mass is 0.77, and α uses ⟨√m⟩² = 1.3, over 2 bands. Summed over the polar modes, α is 3.37, and with a mean phonon of 27 meV the length √(ħ/2mω) is 10.6 Å. The polaron is bound by 95.6 meV, and its mass is 2.0. With the band's anisotropy, the coupling adds to the polaron's mass, to first order, as α = 4.23 would in a round band. The bands' mixing, which is left out, would make the polaron heavier. By direction and band, the masses run from about 0.24 to 21 or more, so one mass stands for them only roughly. The band is no ellipsoid, and by a rough estimate its warping could change the polaron's mass by over a fifth. So the polaron's mass counts as no value.", "Each band within 0.12 eV of an edge is calculated out to 0.4 Å⁻¹ from it, and interpolated smoothly between the calculated directions. The conductivity mass is from the carriers' mean squared speed in those bands, by Boltzmann's weights. Their kT is set to two fifths of the phonons' energy, so that a parabolic band's current would be carried at that energy.", "For the coupling and the range of masses, a band is taken as a parabola in each direction, which understates α and the polaron's mass where it flattens further out. Where it doesn't reach the phonons' energy, the parabola is fitted where it comes nearest to that, and is rough. In the coupling, a split-off band counts by its Boltzmann factor at 300 K, or is left out if it's over 0.04 eV away and flat in some direction. A polaron's mass is the conductivity mass times the factor that Feynman's whole solution gives for the ellipsoid that best fits its band."]}, "run_times": {"this_property": ["r²SCAN DFPT Γ-point phonons, permittivity and Born charges with their ground state (8 atoms, 72 k-points, 200-point k-mesh for the density and further k-points of its own for the field's response): 44 s on 16 vCPUs (Intel Xeon).", "r²SCAN single point with band energies (8 atoms, 64 k-points, bands at 49 k-points): 30 s on 4 vCPUs (Intel Xeon).", "r²SCAN single point with band energies (8 atoms, 64 k-points, bands at 169 k-points): 88 s on 4 vCPUs (Intel Xeon).", "Together these used 20 vCPU-minutes."]}}